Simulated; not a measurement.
{"formula": "CeOBr", "space_group": "P4/nmm", "property": "electric field gradients and quadrupole couplings", "method": {"name": "r²SCAN+rVV10", "program": "dft", "known_error": "In our tests on 74 crystals, none a known magnet or with a U, 83 quadrupole couplings lay typically 10% from the measured ones, but small ones can be far off, and in four salts with nearly degenerate d orbitals Fe's Mössbauer splittings were mostly 1.6 to 3 times too large."}, "notes": ["The gradients are for atoms at rest. Vzz is the tensor's principal value of largest size. A coupling is the size of eQVzz/h, for the isotope's tabulated quadrupole moment Q (Stone, IAEA, INDC(NDS)-0833, 2021).", "Spin–orbit coupling is left out, which can move the gradients at and beside Ce. In our tests it moved some heavy elements' by next to nothing, and Bi's in Bi₂Se₃ by over half.", "The gradients are those of the magnetic state, whose order, uneven filling of the orbitals or slight distortion can give a site a gradient or an asymmetry that the structure's symmetry forbids. Where it makes a site's atoms differ, the largest is given. An NQR line leaves out the hyperfine field of that order, which would split it.", "The remaining notes are on the crystal's structure and ground state.", "r²SCAN leaves the 4f electron of trivalent Ce at the Fermi level, which can make an insulator a metal. A partly filled 4f shell has several states in r²SCAN, and a calculation can end in one that is up to 0.1 eV per atom above the lowest.", "Beside the open 4f shell of trivalent Ce, Eu or Yb, the gap in r²SCAN+rVV10 usually opens at the 4f levels, and was 4 to 8 times too narrow in our tests on five oxides.", "r²SCAN+rVV10 can choose the wrong magnetic order, or give one to a crystal that really has none."], "caution": "The crystal's structure or ground state is in some doubt; see the notes after the results.", "structure": {"origin_choice": 2, "cell": {"a": 4.093, "c": 7.401}, "sites": [["Ce", "2c", 0.25, 0.25, 0.16], ["O", "2a", 0.75, 0.25, 0], ["Br", "2c", 0.25, 0.25, 0.6392]], "relaxed_in": "r²SCAN+rVV10", "starting_structure": "a calculated one from the Materials Project"}, "values": {"sites": {"Ce": {"Vzz_1e21_V_per_m2": null}, "O": {"Vzz_1e21_V_per_m2": -0.34, "asymmetry": 0.07, "isotope": "17O", "quadrupole_coupling_size_MHz": 0.212, "highest_NQR_line_MHz": 0.064}, "Br": {"Vzz_1e21_V_per_m2": -2.32, "asymmetry": 0.53, "Vzz_axis": "along c (towards a neighbouring Ce)", "isotope": "79Br", "quadrupole_coupling_size_MHz": 17.3, "highest_NQR_line_MHz": 9.06}}}, "ground_state": {"method": "r²SCAN+rVV10", "program": "dft", "energy_above_hull_meV_per_atom": 0, "magnetic_order": "ferromagnetic", "kind_of_order_is_decided_in_this_method": false}, "notes_on_the_results": {"notes": ["In 10²¹ V/m², Vzz comes out as +9.31 (asymmetry 0.39) at Ce. That isn't given as a value, since the f shell may be partly filled, and this calculation can't be relied on for which of its orbitals are filled.", "By Löwdin's projections, Br's p orbital along the axis of Vzz holds 1.81 electrons, and the two across it 1.80 each on average. These counts move charge from anions to cations, so they compare only between sites with like neighbours, and to about 0.03 electron. In our tests an imbalance of under 0.2 electron followed the gradient poorly.", "The remaining notes are on the crystal's structure and ground state.", "The crystal's strongest bonds, judged by their lengths, formed layers before its relaxation, and now form a three-dimensional network.", "Learned potentials relaxed some other structures of this formula and put them higher, and DFT didn't calculate them, so one may still be lower.", "A distortion to a lower symmetry strains the crystal by up to 0.2% and shifts atoms by up to 0.02 Å, which is averaged out in the structure that is given."]}, "run_times": {"this_property": ["r²SCAN+rVV10 single point with electric field gradients (12 atoms, 160 k-points, spin-polarised): 90 s on 16 vCPUs (Intel Xeon).", "r²SCAN+rVV10 single point (12 atoms, 160 k-points, spin-polarised): 84 s on 16 vCPUs (Intel Xeon).", "Together these used 46 vCPU-minutes."]}}